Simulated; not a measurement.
{"formula": "CuF3", "space_group": "P6_322", "property": "relaxed structure and formation energy", "method": {"name": "r²SCAN", "program": "dft", "known_error": "On oxides and halides in our tests, it missed measured formation enthalpies by 0.07 eV per atom and volumes by 1% on average. Its competing phases and elements may have used any of our builds. Put on one zero, their energies agreed within 0.13 meV per atom in nine of ten, but about one magnetic run in fifty ended in another state."}, "notes": ["A learned potential took the relaxation's first steps, and DFT finished it. No distortion of lower symmetry was looked for, except any that an order of spins or orbitals brings, so the crystal may be unstable against one.", "The hull is built from a list of measured and predicted phases of these elements, in the same method. Most of those were relaxed by a learned potential and then loosely by DFT, which in a few left the potential's cell as it was.", "In our tests the cohesive energies of 22 transition metals missed by 0.4 eV per atom on average, and a compound carries its elements' errors in proportion.", "The formation energy is relative to fcc Cu and F₂ molecules.", "r²SCAN can choose the wrong magnetic order, or give one to a crystal that really has none."], "caution": "Some of these results are doubtful; see the notes after them.", "structure": {"cell": {"a": 4.673, "c": 4.417}, "sites": [["Cu", "2c", "1/3", "2/3", 0.25], ["F", "6g", 0.6551, 0, 0]], "relaxed_in": "r²SCAN", "before_relaxation": {"source": "a guess, made by putting other elements into another crystal's structure, and relaxing or resizing it with learned potentials", "space_group": "P6_322", "cell": {"a": 4.682, "c": 4.474}, "sites": [["Cu", "2c", "1/3", "2/3", 0.25], ["F", "6g", 0.6472, 0, 0]]}}, "values": {"formation_energy_eV_per_atom": -1.642, "energy_above_hull_meV_per_atom": 21, "cohesive_energy_eV_per_atom": 3.27, "band_gap_eV": 1.62, "gap_is_direct": false, "least_direct_gap_eV": 1.71, "density_g_per_cm3": 4.79, "volume_Å3_per_atom": 10.44, "magnetic_order": "antiferromagnetic", "kind_of_order_is_decided_in_this_method": true, "net_moment_μB_per_formula_unit": 0.0, "dimensions_of_bonding": 3, "is_polar": false, "nearest_neighbours_Å": {"Cu–F": 1.89}, "neighbours": {"Cu": "6 F at 1.89 Å [CuF₆ octahedron]", "F": "2 Cu at 1.89 Å (135° apart)"}, "shortest_distances_of_other_pairs_Å": {"Cu–Cu": 3.49}, "lowest_mixture_of_other_formulas": [{"formula": "Cu2F5", "space_group": "P-1", "share_of_atoms": 0.875, "formation_energy_eV_per_atom": -1.718, "structure_is_by_analogy": true}, {"formula": "F2", "space_group": "C2/c", "share_of_atoms": 0.125, "formation_energy_eV_per_atom": -0.048, "structure_is_from": "the Materials Project"}], "energy_above_that_mixture_meV_per_atom": -132}, "notes_on_the_results": {"notes": ["Through its 6 F, Cu shares corners with 6 Cu (Cu–F–Cu 135°).", "The crystal lies 21 meV per atom above another structure of this formula, one from our own calculations in space group R-3c. That structure has a formation energy of −1.662 eV per atom and 11.1 Å³ per atom, and is listed with 8 atoms in its primitive cell. On its own mesh of k-points, that structure's gap is 1.9 eV in r²SCAN (a full calculation may find another magnetic order, and a gap that differs by about 1 eV).", "The relaxed crystal is itself among the listed phases, one built by analogy with a form of AgF₃.", "The band gap is indirect, from a point near k = (0.33, 0.33, 0.1) to a point near k = (0.33, 0.33, 0.37). The least direct gap lies at a point near k = (0.33, 0.33, 0.27). Here k is in the reciprocal axes of the conventional cell.", "Without a U, the gap in r²SCAN of a compound with moments on an open d shell can be several times too narrow."]}, "run_times": {"relaxation_and_ground_state": ["The learned potential PET-MAD, first guess at the structure, which DFT may not use (8 atoms): 10 s on 4 vCPUs (AMD EPYC).", "r²SCAN single point, 13 runs: from 6 s (8 atoms, 7×7×7 k-mesh, light settings) to 22 s (16 atoms, 168 k-points, spin-polarised, light settings) on 4 vCPUs (AMD EPYC), summing to 2.8 min.", "r²SCAN single point (16 atoms, 192 k-points, spin-polarised, light settings): 12 s on 16 vCPUs (AMD EPYC).", "r²SCAN relaxation, 2 runs (8 atoms, spin-polarised): 15 s (150 k-points, 6 steps) and 18 s (252 k-points, 7 steps) on 4 vCPUs (AMD EPYC).", "r²SCAN single point with band energies (8 atoms, 576 k-points, bands at 118 k-points, spin-polarised): 10 s on 16 vCPUs (AMD EPYC).", "r²SCAN single point with band energies (8 atoms, 576 k-points, bands at 56 k-points, spin-polarised): 16 s on 4 vCPUs (AMD EPYC).", "Together these used 21 vCPU-minutes."]}}